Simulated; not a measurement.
{"formula": "NbPt9Zn2", "space_group": "P4/mmm", "property": "relaxed structure and formation energy", "method": {"name": "r²SCAN", "program": "our DFT code", "known_error": "On alloys and other crystals with few anions or none in our tests, it missed measured formation enthalpies by 0.05 eV per atom and volumes by 1.5% on average. Its competing phases and elements may have used any of our builds. Put on one zero, their energies agreed within 0.13 meV per atom in nine of ten, but about one magnetic run in fifty ended in another state."}, "notes": ["A learned potential took the relaxation's first steps, and DFT finished it. No distortion of lower symmetry was looked for, except any that an order of spins or orbitals brings, so the crystal may be unstable against one.", "The values with spin–orbit coupling rest on a further run, with no atom moved. All the others leave it out. In our tests on six compounds, our DFT code and VASP differed by 0.01 eV per atom on average in the coupling's effect on the formation energy.", "The hull is built from a list of measured and predicted phases of these elements, in the same method. Most of those were relaxed by a learned potential and then loosely by DFT, which in a few left the potential's cell as it was.", "In our tests the cohesive energies of 22 transition metals missed by 0.4 eV per atom on average, and a compound carries its elements' errors in proportion.", "The states at the Fermi level are averaged over about 0.1 eV.", "A label such as Pt1 counts that element's sites, in the structure's order.", "The formation energy is relative to bcc Nb, fcc Pt and hcp Zn.", "Our list of phases has no other structure of this formula, so none was compared."], "structure": {"cell": {"a": 3.929, "c": 11.696}, "sites": [["Nb", "1a", 0, 0, 0], ["Pt", "1c", 0.5, 0.5, 0], ["Pt", "2e", 0, 0.5, 0.5], ["Pt", "2h", 0.5, 0.5, 0.3343], ["Pt", "4i", 0, 0.5, 0.1669], ["Zn", "2g", 0, 0, 0.3401]], "relaxed_in": "r²SCAN", "before_relaxation": {"source": "a calculated one from the Alexandria database", "space_group": "P4/mmm", "cell": {"a": 3.96, "c": 11.814}, "sites": [["Nb", "1a", 0, 0, 0], ["Pt", "1c", 0.5, 0.5, 0], ["Pt", "2e", 0, 0.5, 0.5], ["Pt", "2h", 0.5, 0.5, 0.3339], ["Pt", "4i", 0, 0.5, 0.1666], ["Zn", "2g", 0, 0, 0.3395]]}}, "values": {"formation_energy_eV_per_atom": -0.529, "energy_above_hull_meV_per_atom": 0, "cohesive_energy_eV_per_atom": 5.57, "band_gap_eV": 0.0, "states_at_fermi_level_per_eV_per_atom": 0.66, "unenhanced_sommerfeld_coefficient_mJ_per_K2_per_mol_of_atoms": 1.57, "density_g_per_cm3": 18.2, "volume_Å3_per_atom": 15.05, "magnetic_order": "none", "formation_energy_with_spin_orbit_eV_per_atom": -0.505, "band_gap_with_spin_orbit_eV": 0.0, "states_at_fermi_level_with_spin_orbit_per_eV_per_atom": 0.67, "dimensions_of_bonding": 3, "is_polar": false, "nearest_neighbours_Å": {"Pt–Zn": 2.71, "Pt–Pt": 2.76, "Nb–Pt": 2.77}, "neighbours": {"Nb": "12 Pt (8 at 2.77 and 4 at 2.78 Å) [cuboctahedron]", "Pt1": "8 Pt at 2.77 Å and 4 Nb at 2.78 Å [cuboctahedron]", "Pt2": "4 Zn at 2.71 Å and 8 Pt (4 at 2.76 and 4 at 2.78 Å) [cuboctahedron]", "Pt3": "8 Pt (4 at 2.76 and 4 at 2.77 Å) and 4 Zn at 2.78 Å [cuboctahedron]", "Pt4": "2 Nb at 2.77 Å, 8 Pt (4 at 2.77 and 4 at 2.78 Å) and 2 Zn at 2.82 Å [cuboctahedron]", "Zn": "12 Pt (4 at 2.71, 4 at 2.78 and 4 at 2.82 Å) [cuboctahedron]"}, "shortest_distances_of_other_pairs_Å": {"Zn–Zn": 3.74, "Nb–Nb": 3.93, "Nb–Zn": 3.98}, "lowest_mixture_of_other_formulas": [{"formula": "NbPt6Zn", "space_group": "P4/mmm", "share_of_atoms": 0.667, "formation_energy_eV_per_atom": -0.609, "structure_is_from": "Alexandria"}, {"formula": "Pt3Zn", "space_group": "Pm-3m", "share_of_atoms": 0.333, "formation_energy_eV_per_atom": -0.364, "structure_is_from": "the Materials Project"}], "energy_above_that_mixture_meV_per_atom": -2}, "notes_on_the_results": {"notes": ["The relaxed crystal is itself among the listed phases, one from Alexandria.", "No lower state came from starting with parallel or opposed spins."]}, "run_times": {"relaxation_and_ground_state": ["The learned potential PET-MAD, first guess at the structure, which DFT may not use (12 atoms): 15 s on 4 vCPUs (AMD EPYC).", "Our DFT code, r²SCAN single point, 10 runs (12 atoms): from 12 s (243 k-points, light settings) to 34 s (243 k-points, spin-polarised, light settings) on 4 vCPUs (AMD EPYC), summing to 3.7 min.", "Our DFT code, r²SCAN single point, 2 runs (12 atoms, 243 k-points, spin-polarised, light settings): 14 to 16 s each on 16 vCPUs (AMD EPYC).", "Our DFT code, r²SCAN relaxation (12 atoms, 196 k-points, 5 steps): 10 s on 16 vCPUs (AMD EPYC).", "Our DFT code, r²SCAN single point with band energies (12 atoms, 256 k-points, bands at 126 k-points): 13 s on 16 vCPUs (AMD EPYC).", "Our DFT code, r²SCAN single point with density of states (12 atoms, 128 k-points, 1,024-point k-mesh for the density of states): 10 s on 16 vCPUs (AMD EPYC).", "Our DFT code, r²SCAN+SOC single point with density of states (12 atoms, 128 k-points, 1,024-point k-mesh for the density of states): 31 s on 16 vCPUs (AMD EPYC).", "Together these used 41 vCPU-minutes."]}}